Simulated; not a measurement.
{"formula": "CrBr2", "space_group": "C2/m", "property": "surface energy and band edges", "of": {"face": "(0 0 1)", "termination": "Br, with Cr at 1.52 Å beneath it as cut"}, "method": {"name": "r²SCAN+U+rVV10 (U = 1 eV on Cr) on a slab, with HSE06 for the band edges that are marked so", "program": "dft", "known_error": "Magnets with a gap are untested, and on ten faces of other crystals ionisation energies were on average 0.8 eV too low in r²SCAN and 0.4 eV off in HSE06, and up to 1.7 and 1.1 too low. No slab in those tests had a U."}, "notes": ["The slab was started in the crystal's magnetic order, and no other was tried at the face.", "Layers, chains or molecules can stay where the learned potential left them, with forces under the limit, so the outer atoms' moves are unsure.", "The moments are sizes, for each element's outermost atoms, however deep those lie. Each is within a sphere whose radius is about 0.4 of its atom's shortest bond, so a change in that bond at the face changes the value by that alone.", "The cut breaks no bond between nearest neighbours.", "In the slab's middle, the orbitals that have a U started from the crystal's own filling. Near its faces they went on from a thinner slab's, which had started from that too. The free atoms were slightly shaken. The outer ions' other fillings weren't searched, and one may lie lower.", "The slab is bare and stoichiometric. A learned potential (PET-OMat) chose its cut and starting positions, from which r²SCAN+U+rVV10 relaxed it, with its middle held. A reconstruction may have been missed.", "The remaining notes are on the crystal's structure and ground state.", "In our tests on five chlorides and bromides, the gap in r²SCAN with a U was up to 1.5 eV too narrow.", "r²SCAN+U+rVV10 can choose the wrong magnetic order, or give one to a crystal that really has none."], "caution": "Some of these results are doubtful; see the notes after them.", "values": {"surface_energy_J_per_m2": 0.11, "cleavage_energy_meV_per_A2": 13.8, "ionisation_energy_eV": 5.87, "electron_affinity_eV": 4.25, "ionisation_energy_hse06_eV": 6.64, "electron_affinity_hse06_eV": 3.48, "gap_at_face_eV": 1.62, "tensile_surface_stress_averaged_over_directions_N_per_m": 0.0, "outer_atoms_move_out_from_slab_middle_A": {"Br": 0.02}, "moment_within_spheres_of_topmost_atoms_μB": {"Cr": 3.57}, "their_moment_within_spheres_in_the_crystal_μB": {"Cr": 3.56}}, "structure": {"cell": {"a": 7.079, "b": 3.64, "c": 6.235, "beta": 94.61}, "sites": [["Cr", "2a", 0, 0, 0], ["Br", "4i", 0.3511, 0, 0.756]], "relaxed_in": "r²SCAN+U+rVV10 (U = 1 eV on Cr)", "starting_structure": "a calculated one from the Materials Project", "slab": {"atoms": 36, "thickness_A": 18.6, "surface_cell": {"a": 6.52, "b": 7.95, "gamma": 84.2}}}, "ground_state": {"method": "r²SCAN+U+rVV10", "program": "dft", "energy_above_hull_meV_per_atom": 0, "magnetic_order": "antiferromagnetic"}, "notes_on_the_results": {"notes": ["In HSE06 the crystal and the slab may have their open shells in different states, so its band edges are less sure.", "The remaining notes are on the crystal's structure and ground state.", "The lowest calculated mixture of competing phases rests on the fitted energy of Cr, with which that metal's compounds are usually off by 0.1 eV for each of its atoms, and seldom by over 0.3. Alloys and other metal-rich compounds of Cr are left out in r²SCAN+U+rVV10, and one of them might lower the mixture.", "In its magnetic order, a distortion strains the crystal by up to 0.2% and shifts atoms by up to 0.02 Å, which is averaged out in the structure that is given."]}, "run_times": {"this_property": ["The learned potential PET-OMat, first guess at the structure, which DFT may not use (12 atoms): 13 s on 4 vCPUs (AMD EPYC).", "The learned potential PET-OMat, screening and relaxations of candidate slabs, 3 runs (at most 96 atoms): from 53 s (1 face) to 4.0 min (14 faces) on 16 vCPUs, summing to 6.0 min.", "r²SCAN+U+rVV10 relaxation in a fixed cell, 9 runs (spin-polarised): from 13 s (12 atoms, 42 k-points, 4 steps) to 6.9 min (72 atoms, 6 k-points, cell with vacuum, 5 steps) on 16 vCPUs, summing to 18 min.", "r²SCAN+U+rVV10 single point, 12 runs (spin-polarised): from 8 s (12 atoms, 48 k-points) to 3.6 min (72 atoms, 6 k-points, cell with vacuum) on 16 vCPUs, summing to 13 min.", "r²SCAN+U+rVV10 single point with band energies, 4 runs (spin-polarised): from 11 s (12 atoms, 36 k-points, bands at 1 k-point) to 15 min (72 atoms, 6 k-points, bands at 17 k-points, cell with vacuum) on 16 vCPUs, summing to 26 min.", "HSE06 single point with band energies (12 atoms, 36 k-points, bands at 7 k-points, spin-polarised): 41 s on 16 vCPUs (Intel Xeon).", "HSE06 single point, 3 runs (spin-polarised, cell with vacuum): from 9.4 min (24 atoms, 4 k-points) to 44 min (48 atoms, 2 k-points) on 16 vCPUs (Intel Xeon), summing to 96 min.", "Together these used 43 vCPU-hours.", "These runs were for 3 cuts of its faces together."]}}